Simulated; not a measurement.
{"title": "Zr dissolved in Os", "series": ["Guests in Os, on the host's site", "Zr in elemental metals, on the host's site"], "method": "Plane-wave PAW DFT in our DFT code, in a neutral periodic cell of the ideal crystal, of fixed size, at 0 K, with no zero-point energy or spin–orbit coupling. The learned potential PET-OMat-S 1.0 proposed starting structures, and gives none of the values. r²SCAN relaxed them with quicker settings: a 3×3×2 k-mesh, a smearing of 0.2 eV, coarser grids, larger cores for a host's late metals, and plane waves that fade out around 390 eV. r²SCAN's energies are single points at those structures, on a 6×6×5 mesh (interpolated from a coarser one) with that cutoff at 570 eV and a search for lower electronic and magnetic states, and are extrapolated from a smearing of 0.1 eV to none. PBEsol, RPBE and optB86b-vdW gave single points on the coarse mesh, with spin only where r²SCAN has moments and with those structures stretched to each one's own lattice, and take r²SCAN's correction for the mesh. As a second code, VASP repeated r²SCAN's single points on the coarse mesh, at 600 eV and with its own PAW datasets, and takes the same correction. It's left out where its run seems to have lost the guest's moment, or didn't converge.", "definitions": "A solution energy is that of putting one guest atom in the crystal, and is positive where that costs energy. The guest comes from hexagonal close-packed Zr. A removed host atom joins the host. A relaxation volume is by how much the defect would swell the crystal at a fixed shape (which the bulk modulus also assumes), from the cell's pressure. The strain energy is roughly what that swelling would take off the solution energy, and hasn't been taken off. A route's highest saddle includes the making of any vacancy, and so is its activation energy in equilibrium, along its easiest direction. Routes and sites that aren't listed aren't compared, and may be lower.", "known_errors": "These solution energies haven't been checked against measurements. In metals, solutes' activation energies by vacancies were on average 6% off the measured ones, and their differences 74%. That misses our mark for the differences. In tests, a final mesh 1.6 times as dense moved 9 solution energies by 0.03 eV on average (0.9% of their size, and 0.06 eV at most). Cells of twice the size moved 15 solution energies by 0.05 eV on average (1.4% of their size, and 0.19 eV at most). VASP in our DFT code's place moved 9 solution energies by 0.01 eV on average (0.3% of their size, and 0.03 eV at most).", "host": {"name": "Os", "structure": "hexagonal close-packed", "space_group": "P6_3/mmc (194)", "r²SCAN lattice constants, Å": [2.738, 2.738, 4.318], "r²SCAN bulk modulus, GPa": 427, "supercell": "96 sites, at least 10.95 Å from their images"}, "sites": {"on the Os site": {"solution energy, eV": {"r²SCAN": -0.08, "PBEsol": 0.0, "RPBE": -0.05, "optB86b-vdW": -0.17, "r²SCAN in VASP": -0.09}, "agreement": "r²SCAN, PBEsol, RPBE and optB86b-vdW put it from -0.17 to 0.00 eV, a spread of 212% of r²SCAN's value.", "in r²SCAN": {"guest's nearest atoms' distances, Å": {"Os": [2.73, 2.73, 2.73, 2.73, 2.73, 2.74, 2.79, 2.79, 2.79, 2.79, 2.79, 2.79]}, "guest's Bader charge, e": 1.65, "guest's Bader volume, Å³": 10.6, "guest's moment, μB": 0.0, "relaxation volume, Å³": 6.0, "those distances in the perfect crystal, Å": {"Os": [2.68, 2.68, 2.68, 2.68, 2.68, 2.68, 2.74, 2.74, 2.74, 2.74, 2.74, 2.74]}, "guest's distance from the site, Å": 0.0, "largest move of a host atom, Å": 0.06, "strain energy of the fixed cell, eV": 0.04, "atoms around the guest (x y z from it, Å)": "Os 0.00 1.62 2.21; Os -1.40 -0.81 -2.21; Os -1.40 -0.81 2.21; Os 1.40 -0.81 -2.21; Os 0.00 1.62 -2.21; Os 1.40 -0.81 2.21; Os -2.79 0.01 0.00; Os -1.39 -2.42 0.00; Os -1.40 2.42 0.00; Os 1.39 -2.42 0.00; Os 2.79 0.01 0.00; Os 1.40 2.42 0.00"}}}, "compared": {"each route's highest saddle over the guest on its lowest site, eV": {"by vacancies": {"r²SCAN": 5.91, "PBEsol": 6.17, "RPBE": 5.54, "optB86b-vdW": 5.87, "r²SCAN in VASP": 5.91}}}, "run_times": ["r²SCAN relaxation of the perfect supercell, in our DFT code (96 atoms): 90 s on 16 vCPUs (AMD EPYC).", "r²SCAN single points at the full cutoff, on the fine mesh with a search for lower electronic states, and on the coarse mesh, in our DFT code (96 atoms): 1,762 s on 16 vCPUs (AMD EPYC).", "single points in PBEsol, RPBE, optB86b-vdW, in our DFT code (96 atoms): 238 s on 8 vCPUs (AMD EPYC).", "relaxations of a reference crystal or molecule in each functional, in our DFT code, 4 runs (2 atoms): 12 to 30 s each on 8 vCPUs (AMD EPYC, Intel Xeon).", "a search for single sites' forms with the learned potential PET-OMat-S 1.0, which only proposes structures (96 atoms): 29 s on 4 vCPUs (Intel Xeon).", "r²SCAN relaxations of one site, in our DFT code (96 atoms): 182 s on 8 vCPUs (AMD EPYC 9755).", "r²SCAN single points at the full cutoff, on the fine mesh with a search for lower electronic states, and on the coarse mesh, in our DFT code (96 atoms): 44 s on one H100.", "single points in PBEsol, RPBE, optB86b-vdW, in our DFT code (96 atoms): 18 s on one H100."]}